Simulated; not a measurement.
{"formula": "Hg3GaI", "space_group": "P1", "property": "plasma frequency and Fermi velocity", "method": {"name": "r²SCAN+rVV10", "program": "The DFT code and BoltzTraP2 26.3.1", "known_error": "In our tests on 28 metals, its plasma frequencies missed the measured ones by 13% in the median and were mostly too high, most of all in the magnets Fe and FeSn, at 1.7 and 2.6 times the measured."}, "notes": ["BoltzTraP2 interpolated the bands from 1156 irreducible k-points. The sums over the Fermi surface are at 300 K, without spin–orbit coupling. The plasma frequency is Drude's, unscreened. All electrons are taken to have one mean free path λ, which isn't calculated. Correlations that make electrons heavier are left out."], "caution": "The crystal's structure or ground state is in some doubt; see the notes after the results.", "structure": {"cell": {"a": 7.179, "b": 6.628, "c": 6.697, "alpha": 113.87, "beta": 98.11, "gamma": 98.25}, "sites": [["Hg", "1a", 0, 0, 0], ["Hg", "1a", -0.0228, 0.7166, 0.5339], ["Hg", "1a", 0.2145, 0.1126, 0.4774], ["Hg", "1a", 0.433, 1.1242, 1.1082], ["Hg", "1a", 0.6544, 0.7104, 1.0777], ["Hg", "1a", 0.8113, 1.1982, 0.4735], ["Ga", "1a", 0.556, 1.1408, 0.7264], ["Ga", "1a", 0.8403, 0.3792, 0.1087], ["I", "1a", 0.1599, 0.5369, 0.9711], ["I", "1a", 0.4894, 0.6708, 0.56]], "relaxed_in": "r²SCAN+rVV10", "starting_structure": "a calculated one from the Alexandria database"}, "values": {"plasma_frequency_eV": 2.34, "rms_fermi_velocity_1e5_m_per_s": 5.71, "resistivity_times_mean_free_path_1e-16_ohm_m2": 54.9, "lowest_plasma_frequency_eV": 1.47, "highest_plasma_frequency_eV": 3.32, "resistivity_times_mean_free_path_along_best_axis_1e-16_ohm_m2": 28.9, "resistivity_times_mean_free_path_along_worst_axis_1e-16_ohm_m2": 116}, "ground_state": {"method": "r²SCAN+rVV10", "program": "dft", "energy_above_hull_meV_per_atom": 70, "magnetic_order": "none"}, "notes_on_the_results": {"notes": ["The plasma frequency is 3.32 eV at 22° from the normal to the ab plane, 1.79 at 15° from [10−1] and 1.47 at 9° from b, with a root mean square of 2.34. On their own k-mesh, these sums have 0.18 states per eV and atom at the Fermi level.", "The resistivity times λ is 28.9 × 10⁻¹⁶ Ω m² at 22° from the normal to the ab plane, 87.5 at 18° from [10−1] and 116 at 8° from b, with a harmonic mean of 54.9.", "The remaining notes are on the crystal's structure and ground state.", "The crystal's relaxation moved far from the starting structure."]}, "run_times": {"this_property": ["r²SCAN+rVV10 single point with band energies, 5 runs (10 atoms, 180 k-points): from 41 s (bands at 320 k-points) to 2.8 min (bands at 1,156 k-points) on 16 vCPUs, summing to 6.3 min.", "BoltzTraP2, band interpolation and Boltzmann transport, 3 runs (10 atoms, 4 bands): from 4 s (146 irreducible k-points) to 7 s (1,156 irreducible k-points) on 4 vCPUs (AMD EPYC), summing to 15 s.", "Together these used 1.7 vCPU-hours."]}}